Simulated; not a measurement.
{"formula": "CdInCrS4", "space_group": "Imma", "property": "refractive index and optical absorption", "method": {"name": "r²SCAN by independent particles, moved to HSE06's gap, without excitons, local fields, phonons or spin–orbit coupling", "program": "dft", "known_error": "We have no test on magnets, and in our tests on 54 other crystals with direct gaps over 1.2 eV, it missed the refractive index measured below the gap by 3% on average."}, "notes": ["In a magnet one shift for all transitions is crude, and those within an ion's own shell, which colour many such crystals, are missing.", "Spin–orbit coupling, which is left out, may change the gap and this spectrum.", "HSE06 can open a false gap in a magnetic chalcogenide, pnictide or intermetallic compound of V, Cr, Fe, Co or Ni that is really a metal, or make a real gap far too wide: in one of our tests three times the measured one.", "The onsets share the error of HSE06's gap. In our tests on 44 magnetic insulators of 3d metals, HSE06 missed the measured gap, mostly an edge of absorption, by 0.7 eV on average, and was usually too wide.", "The remaining notes are on the crystal's structure and ground state.", "r²SCAN can choose the wrong magnetic order, or give one to a crystal that really has none."], "caution": "The crystal's structure or ground state is in some doubt; see the notes after the results.", "values": {"refractive_index_at_long_wavelengths": 2.59, "electronic_permittivity": 6.72, "refractive_index_at_589_nm": 2.81, "refractive_index_at_589_nm_by_polarisation": {"along a": 2.82, "along b": 2.79, "along c": 2.81}, "birefringence_at_long_wavelengths": 0.024, "birefringence_at_589_nm": 0.028, "abbe_number": null, "onset_of_direct_absorption_at_1_per_μm_eV": 2.73, "onset_above_band_gap_eV": 0.33, "onset_of_direct_absorption_at_10_per_μm_eV": 3.06, "direct_absorption_at_589_nm_per_μm": 0, "efficiency_of_an_ideal_solar_cell_0.5_μm_thick_by_direct_absorption_percent": 7.7}, "structure": {"cell": {"a": 7.408, "b": 7.521, "c": 10.71}, "sites": [["Cd", "4e", 0, 0.25, 0.6264], ["In", "4a", 0, 0, 0], ["Cr", "4c", 0.25, 0.25, 0.25], ["S", "8h", 0, 0.0342, 0.2453], ["S", "8i", 0.2379, 0.25, 0.0227]], "relaxed_in": "r²SCAN", "starting_structure": "a calculated one from the Materials Project"}, "ground_state": {"method": "r²SCAN", "program": "dft", "energy_above_hull_meV_per_atom": 24, "magnetic_order": "antiferromagnetic"}, "notes_on_the_results": {"notes": ["Every transition is moved up by 0.73 eV, which makes the least direct gap 2.52 eV, as in HSE06. The band gap in HSE06 is 2.40 eV, and without phonons nothing is absorbed between the two.", "The transition across r²SCAN's least direct gap is forbidden or nearly so: its Kane energy 2|p|²/m is under 0.01 eV. The first transition at that point whose mean Kane energy is 1 eV or more lies 0.66 eV higher.", "Some polarisation reaches 1 per μm at 2.69 eV, and at 2.78 eV all of them do, a spread of 0.08 eV. By axis, it is first reached at 2.74 eV along a, 2.78 eV along b and 2.69 eV along c.", "Up to 10 eV, the mean ε₂, smoothed by 0.1 eV, has a peak of 9.3 at 4.9 eV.", "The mean index rises by 0.2326 from 656 to 486 nm, for an Abbe number of 7.8, which doesn't count, since the crystal absorbs at or near those wavelengths.", "Sunlight (AM1.5G) offers 7.5 mA/cm² above the band gap of 2.40 eV, of which a film 500 nm thick on a mirror, with no reflection at its front, absorbs 4.0 by direct transitions. With only the radiative loss of a perfect absorber with that gap, a film's efficiency would be 7.7%.", "The remaining notes are on the crystal's structure and ground state.", "Without a U, the gap in r²SCAN of a compound with moments on an open d shell can be several times too narrow."]}, "run_times": {"this_property": ["HSE06 single point with band energies (28 atoms, 18 k-points, bands at 9 k-points, spin-polarised): 79 s on 32 vCPUs (Intel Xeon).", "r²SCAN single point with independent-particle optics (28 atoms, 64 k-points, 275 bands, k·p interpolation between the k-points, spin-polarised): 2.8 min on 16 vCPUs (Intel Xeon).", "r²SCAN single point with independent-particle optics (28 atoms, 64 k-points, 1 k-point for the optics, 66 empty bands, spin-polarised): 28 s on 16 vCPUs (AMD EPYC).", "Together these used 94 vCPU-minutes."]}}